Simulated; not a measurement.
{"material": "amorphous SiO₂/largely crystalline HfO₂ with an oxide layer of 75% Li and 25% Sc", "family": "dipole layers between amorphous silica and largely crystalline hafnia", "design": {"dopant": "Li", "codopant": "Sc", "share": 25}, "added_cations_1e14_per_cm2": {"Li": 5.44, "Sc": 1.81}, "method": "Learned potentials made this structure. NEP89 quenched the two films, and PET-MAD relaxed them, and then, with every mass set to 25 u, melted the middle of the stack at 5000 K, held it at 3200 K for 4.5 ps, cooled it to 1400 K in 9 ps and then to 100 K, and relaxed it. r²SCAN at 500 eV (PAW, Γ point, dipole correction) then relaxed it for up to 12 steps, towards 0.12 eV/Å. Atoms tagged 0 stayed where the potentials put them, and those tagged 2 moved as one body. The undoped stacks' and crystalline oxides' values were calculated beforehand in the DFT code, with the same PAW files. A threshold shift is the vacuum step of a blank, which is the same stack with a layer of HfO₂, less this stack's.", "check_against_measurements": "This method missed its check: for six elements, differences between mean shifts were 0.32 V off, where 0.25 was allowed and predicting no change gives 0.44. That supports a large change's direction, and not its size. The other quantities are unchecked. No measured shift was compared for Li. Measured with Sc alone, in other stacks: −0.05 V for a whole film of its oxide, with fixed charge taken out (Adachi et al., ECS Transactions 11(4), 157, 2007).", "limits": "There is no silicon channel, gate metal or fixed charge, and the layer was put at the interface by hand. The potentials have no explicit long-range electrostatics. PET-MAD's energies favour large dipoles more than r²SCAN's do, so it probably exaggerates differences between layers. The slab's free faces can set its gap. The melt's height is fixed by an assumed volume for each oxide, which the added thickness mostly repeats.", "note": "This is one small glass. Its step scatters from glass to glass by 0.6 to 1.2 V, depending on the layer, so only the mean of many is a prediction. A state's shares are as the DFT code divides it among the atoms, and another division would give other shares.", "zero_of_the_shifts": "The blank only adds HfO₂ to HfO₂, which should shift nothing, yet its vacuum step lies 0.26 ± 0.05 V from that of the stack with no layer, for an unknown cause. So the zero of these shifts is unsure by about that much, and those from the blank were mostly more negative than the measured ones.", "threshold_shift_of_all_cells_V": {"mean": -0.676, "standard_error": 0.066, "cells": 127, "mean_from_the_stack_with_no_layer": -0.414}, "r2SCAN": {"vacuum_step_hafnia_less_silica_eV": -0.665, "slab_gap_eV": 4.54, "highest_filled_state_shares": {"O": 0.95, "Si": 0.0, "Hf": 0.05, "Li": 0.0, "Sc": 0.0}, "lowest_empty_state_shares": {"O": 0.4, "Si": 0.0, "Hf": 0.6, "Li": 0.0, "Sc": 0.0}, "threshold_shift_V": -0.894, "largest_force_left_eV_per_angstrom": 0.101, "dopants": {"Li": {"effective_coordination_number": 3.24, "oxygen_bond_angstrom": 1.965, "share_of_its_oxygens_on_Si": 0.65, "share_of_its_oxygens_on_Hf": 0.6}, "Sc": {"effective_coordination_number": 4.71, "oxygen_bond_angstrom": 2.107, "share_of_its_oxygens_on_Si": 0.45, "share_of_its_oxygens_on_Hf": 0.73}}, "Si_O_Si_bridges": 38, "oxygens_on_one_Si": 21, "O_O_bonds": 0}, "structure_from_the_learned_potentials": {"cell_angstrom": [10.5, 10.5, 28.0], "elements": "O O Si O O O O Si Si O O Si O O O Si O O Si Si Si O O Si O O O Si O O Si Si O O O O O Si Si O O O Si Si O O Si O O Si O O O O O O O O O Si O Si Si O O O O Si Si O O Si O Hf O Hf O Hf Hf O O Hf Hf O O O O Hf O O O O O O O Hf O Hf O Hf O Hf O O Hf O O Hf O O O Hf O Hf O O O O O Hf O O O Hf O O O O Hf Hf O Hf Hf Hf O O O Hf O O O O O Hf Li Li Sc Li Li Li O O Sc Li O O O O", "tags": "01110100010100111001001000001100110001001010111011101010000110101111011111221112112122221122211211111212211122222222111112111212122112122221122211111111111111", "positions_angstrom": [[2.293, 9.936, 7.362], [7.834, 10.128, 10.83], [7.216, 8.712, 11.086], [0.862, 7.613, 12.099], [10.026, 10.475, 7.567], [2.323, 10.49, 14.448], [7.614, 9.796, 6.258], [3.198, 8.731, 6.767], [0.568, 2.601, 8.835], [9.623, 3.106, 15.255], [9.346, 1.275, 5.47], [4.202, 9.311, 11.141], [1.461, 1.271, 8.842], [9.196, 4.045, 5.602], [4.145, 3.68, 13.15], [7.043, 6.018, 9.916], [10.442, 8.993, 15.101], [6.15, 9.936, 8.414], [1.002, 10.329, 8.261], [3.354, 5.027, 12.725], [3.392, 6.002, 7.644], [3.493, 7.612, 7.92], [4.214, 6.29, 13.266], [0.441, 7.893, 5.967], [5.853, 1.203, 6.452], [0.282, 7.858, 7.609], [1.754, 5.787, 7.71], [6.083, 5.442, 6.909], [8.114, 4.791, 9.955], [4.32, 0.239, 10.39], [0.398, 6.431, 8.419], [9.341, 2.633, 6.391], [6.123, 5.795, 11.238], [3.174, 5.061, 11.1], [2.081, 8.043, 5.695], [0.166, 2.857, 7.293], [4.703, 9.292, 6.286], [3.088, 4.049, 9.851], [6.062, 10.117, 6.797], [10.09, 9.16, 5.386], [10.163, 5.115, 11.641], [6.029, 2.026, 8.913], [2.831, 8.587, 17.61], [9.2, 10.286, 6.162], [0.814, 9.412, 9.673], [1.576, 3.749, 9.398], [9.563, 2.963, 16.875], [9.614, 5.577, 7.823], [3.858, 2.706, 10.188], [0.46, 6.099, 12.703], [9.836, 2.85, 9.894], [6.267, 6.156, 8.352], [1.797, 5.226, 13.212], [4.55, 5.86, 6.442], [2.944, 8.408, 10.616], [10.116, 6.56, 5.455], [7.469, 5.895, 6.136], [5.995, 3.833, 6.913], [8.076, 2.392, 7.37], [5.107, 1.68, 10.274], [7.311, 8.336, 12.704], [9.087, 5.544, 6.247], [9.193, 3.997, 10.913], [3.85, 4.76, 8.613], [9.168, 1.549, 17.585], [5.578, 8.509, 10.734], [7.782, 7.474, 10.124], [1.342, 8.159, 10.601], [6.465, 2.39, 7.395], [8.518, 3.151, 12.113], [0.782, 6.783, 9.892], [1.288, 9.774, 15.443], [4.418, 2.039, 16.853], [6.135, 3.19, 17.195], [4.551, 0.497, 20.605], [8.043, 1.759, 22.184], [7.515, 9.844, 16.472], [0.957, 5.87, 18.436], [4.432, 0.578, 18.378], [6.289, 2.91, 22.612], [2.659, 1.786, 18.578], [6.17, 6.615, 13.223], [9.789, 4.345, 21.081], [3.945, 7.429, 17.825], [4.55, 5.747, 20.599], [9.796, 0.468, 22.558], [1.04, 0.502, 20.6], [4.545, 7.006, 22.181], [9.582, 6.616, 17.397], [2.312, 8.418, 15.876], [9.799, 8.16, 22.611], [8.046, 8.475, 20.797], [4.548, 8.474, 20.792], [6.404, 1.574, 18.318], [1.422, 5.265, 16.593], [4.544, 1.759, 22.184], [7.148, 5.039, 13.788], [4.8, 5.851, 18.506], [9.759, 9.992, 18.974], [7.983, 3.137, 14.063], [4.084, 9.709, 16.885], [1.041, 1.76, 22.182], [2.823, 9.675, 18.925], [1.04, 3.226, 20.791], [1.042, 7.01, 22.177], [5.298, 0.323, 14.644], [8.221, 3.939, 17.173], [7.091, 9.912, 14.563], [6.3, 0.469, 22.555], [4.543, 3.221, 20.789], [2.792, 5.717, 22.543], [9.796, 9.597, 21.084], [8.039, 5.752, 20.6], [2.792, 4.34, 21.078], [8.04, 3.225, 20.793], [1.034, 5.75, 20.597], [2.591, 3.021, 15.295], [4.564, 4.525, 17.031], [6.352, 4.408, 18.952], [7.878, 0.083, 18.319], [5.772, 8.138, 14.747], [2.793, 8.157, 22.609], [2.751, 4.789, 18.909], [4.019, 9.278, 14.683], [1.421, 7.749, 18.018], [6.294, 5.717, 22.557], [6.151, 9.671, 18.95], [6.293, 8.159, 22.614], [0.712, 0.949, 18.472], [6.299, 9.592, 21.086], [8.051, 0.502, 20.602], [2.711, 3.394, 17.205], [8.152, 5.64, 18.419], [6.292, 4.344, 21.083], [10.229, 6.25, 14.126], [9.791, 2.911, 22.611], [2.793, 0.468, 22.551], [8.045, 7.007, 22.185], [2.792, 2.909, 22.609], [6.552, 6.78, 18.025], [9.87, 4.686, 19.066], [1.045, 8.477, 20.787], [9.79, 5.718, 22.553], [2.796, 9.593, 21.084], [5.486, 8.253, 8.802], [5.865, 8.435, 17.379], [0.276, 7.124, 15.814], [7.576, 0.29, 9.178], [5.736, 3.806, 11.903], [1.17, 4.253, 14.866], [7.869, 1.075, 13.837], [0.597, 2.908, 17.514], [4.3, 2.286, 14.636], [7.683, 1.215, 11.844], [4.101, 9.319, 12.724], [6.008, 1.999, 11.532], [1.164, 0.095, 16.822], [6.311, 2.904, 15.211]]}, "structure_after_r2SCAN": {"cell_angstrom": [10.5, 10.5, 28.0], "elements": "O O Si O O O O Si Si O O Si O O O Si O O Si Si Si O O Si O O O Si O O Si Si O O O O O Si Si O O O Si Si O O Si O O Si O O O O O O O O O Si O Si Si O O O O Si Si O O Si O Hf O Hf O Hf Hf O O Hf Hf O O O O Hf O O O O O O O Hf O Hf O Hf O Hf O O Hf O O Hf O O O Hf O Hf O O O O O Hf O O O Hf O O O O Hf Hf O Hf Hf Hf O O O Hf O O O O O Hf Li Li Sc Li Li Li O O Sc Li O O O O", "tags": "01110100010100111001001000001100110001001010111011101010000110101111011111221112112122221122211211111212211122222222111112111212122112122221122211111111111111", "positions_angstrom": [[2.293, 9.936, 7.362], [7.78, 10.102, 10.809], [7.14, 8.691, 11.05], [0.774, 7.682, 12.047], [10.026, 10.475, 7.567], [2.135, 10.566, 14.154], [7.614, 9.796, 6.258], [3.198, 8.731, 6.767], [0.568, 2.601, 8.835], [9.277, 3.154, 15.073], [9.346, 1.275, 5.47], [4.158, 9.306, 11.004], [1.461, 1.271, 8.842], [9.196, 4.045, 5.602], [3.833, 3.646, 13.038], [6.966, 5.993, 9.92], [10.123, 9.125, 14.698], [6.15, 9.936, 8.414], [1.002, 10.329, 8.261], [3.109, 5.037, 12.681], [3.392, 6.002, 7.644], [3.493, 7.612, 7.92], [3.983, 6.277, 13.241], [0.441, 7.893, 5.967], [5.853, 1.203, 6.452], [0.282, 7.858, 7.609], [1.754, 5.787, 7.71], [6.083, 5.442, 6.909], [7.976, 4.725, 9.89], [4.283, 0.269, 10.327], [0.398, 6.431, 8.419], [9.341, 2.633, 6.391], [5.975, 5.8, 11.186], [3.049, 5.128, 11.049], [2.081, 8.043, 5.695], [0.166, 2.857, 7.293], [4.703, 9.292, 6.286], [3.053, 4.077, 9.839], [6.062, 10.117, 6.797], [10.09, 9.16, 5.386], [10.024, 5.179, 11.469], [6.029, 2.026, 8.913], [2.344, 8.622, 17.301], [9.2, 10.286, 6.162], [0.749, 9.438, 9.661], [1.555, 3.754, 9.38], [9.152, 3.022, 16.69], [9.614, 5.577, 7.823], [3.86, 2.762, 10.2], [0.266, 6.161, 12.567], [9.805, 2.845, 9.859], [6.267, 6.156, 8.352], [1.55, 5.263, 13.116], [4.55, 5.86, 6.442], [2.897, 8.418, 10.484], [10.116, 6.56, 5.455], [7.469, 5.895, 6.136], [5.995, 3.833, 6.913], [8.076, 2.392, 7.37], [5.085, 1.702, 10.259], [7.113, 8.349, 12.674], [9.087, 5.544, 6.247], [9.096, 3.985, 10.838], [3.85, 4.76, 8.613], [8.749, 1.602, 17.379], [5.528, 8.5, 10.604], [7.748, 7.422, 10.166], [1.299, 8.187, 10.563], [6.465, 2.39, 7.395], [8.442, 3.158, 12.05], [0.792, 6.79, 9.878], [0.976, 9.889, 15.062], [3.96, 2.046, 16.563], [5.677, 3.214, 16.878], [4.073, 0.53, 20.286], [7.565, 1.792, 21.865], [7.23, 9.793, 16.261], [0.484, 5.903, 18.127], [4.012, 0.606, 18.09], [5.811, 2.943, 22.294], [2.245, 1.81, 18.313], [5.93, 6.619, 13.174], [9.311, 4.378, 20.762], [3.384, 7.421, 17.585], [4.072, 5.78, 20.28], [9.318, 0.502, 22.239], [0.562, 0.536, 20.281], [4.067, 7.04, 21.862], [9.104, 6.654, 17.091], [1.92, 8.492, 15.555], [9.32, 8.193, 22.292], [7.568, 8.508, 20.479], [4.07, 8.507, 20.473], [5.952, 1.6, 17.997], [0.966, 5.281, 16.319], [4.066, 1.792, 21.865], [6.867, 5.043, 13.73], [4.315, 5.862, 18.188], [9.334, 9.992, 18.666], [7.645, 3.103, 13.909], [3.692, 9.69, 16.647], [0.562, 1.793, 21.864], [2.272, 9.725, 18.588], [0.562, 3.26, 20.472], [0.564, 7.043, 21.859], [5.014, 0.273, 14.5], [7.755, 3.953, 16.884], [6.826, 9.894, 14.365], [5.822, 0.502, 22.236], [4.065, 3.254, 20.47], [2.314, 5.75, 22.224], [9.318, 9.63, 20.765], [7.561, 5.786, 20.282], [2.313, 4.373, 20.76], [7.562, 3.259, 20.474], [0.556, 5.783, 20.279], [2.109, 2.987, 15.031], [4.1, 4.544, 16.703], [5.876, 4.434, 18.639], [7.464, 0.128, 18.065], [5.495, 8.102, 14.682], [2.315, 8.19, 22.29], [2.283, 4.819, 18.611], [3.764, 9.217, 14.516], [0.88, 7.812, 17.602], [5.816, 5.751, 22.238], [5.703, 9.708, 18.648], [5.815, 8.192, 22.295], [0.324, 0.935, 18.162], [5.821, 9.626, 20.768], [7.573, 0.535, 20.283], [2.263, 3.41, 16.92], [7.667, 5.678, 18.099], [5.814, 4.377, 20.764], [9.912, 6.326, 13.907], [9.313, 2.944, 22.292], [2.315, 0.501, 22.232], [7.567, 7.04, 21.866], [2.314, 2.942, 22.29], [6.061, 6.799, 17.719], [9.393, 4.714, 18.732], [0.567, 8.51, 20.468], [9.312, 5.752, 22.234], [2.318, 9.626, 20.765], [5.541, 8.203, 8.708], [5.511, 8.469, 17.07], [-0.143, 7.284, 15.586], [7.556, 0.311, 9.176], [5.419, 3.828, 11.836], [0.678, 4.25, 14.652], [7.638, 1.053, 13.722], [0.186, 2.936, 17.314], [3.815, 2.148, 14.424], [7.669, 1.205, 11.783], [4.041, 9.254, 12.578], [5.955, 2.025, 11.542], [0.786, 0.209, 16.434], [5.899, 2.842, 14.94]]}, "run_times": ["melt and quench of 2 cells with the learned potential PET-MAD, 64 runs (158 atoms): 2,094 to 6,253 s each on 4 vCPUs (AMD EPYC, Intel Xeon).", "r²SCAN relaxation, 127 runs (158 atoms): 86 to 1,004 s each on 16 vCPUs (AMD EPYC, Intel Xeon).", "HSE06 single point, 4 runs (158 atoms): 359 to 595 s each on 16 vCPUs (AMD EPYC, Intel Xeon)."]}